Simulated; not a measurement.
{"material": "amorphous SiO₂/largely crystalline HfO₂ with an oxide layer of 75% Ti and 25% Ta", "family": "dipole layers between amorphous silica and largely crystalline hafnia", "design": {"dopant": "Ti", "codopant": "Ta", "share": 25}, "added_cations_1e14_per_cm2": {"Ta": 1.81, "Ti": 5.44}, "method": "Learned potentials made this structure. NEP89 quenched the two films, and PET-MAD relaxed them, and then, with every mass set to 25 u, melted the middle of the stack at 5000 K, held it at 3200 K for 4.5 ps, cooled it to 1400 K in 9 ps and then to 100 K, and relaxed it. r²SCAN at 500 eV (PAW, Γ point, dipole correction) then relaxed it for up to 12 steps, towards 0.12 eV/Å. Atoms tagged 0 stayed where the potentials put them, and those tagged 2 moved as one body. The undoped stacks' and crystalline oxides' values were calculated beforehand in the DFT code, with the same PAW files. A threshold shift is the vacuum step of a blank, which is the same stack with a layer of HfO₂, less this stack's.", "check_against_measurements": "This method missed its check: for six elements, differences between mean shifts were 0.32 V off, where 0.25 was allowed and predicting no change gives 0.44. That supports a large change's direction, and not its size. The other quantities are unchecked. Measured with Ti alone, in other stacks: about +0.25 V for 1 nm of its oxide (Maeng et al., Applied Physics Letters 96, 082905, 2010).", "limits": "There is no silicon channel, gate metal or fixed charge, and the layer was put at the interface by hand. The potentials have no explicit long-range electrostatics. PET-MAD's energies favour large dipoles more than r²SCAN's do, so it probably exaggerates differences between layers. The slab's free faces can set its gap. The melt's height is fixed by an assumed volume for each oxide, which the added thickness mostly repeats.", "note": "This is one small glass. Its step scatters from glass to glass by 0.6 to 1.2 V, depending on the layer, so only the mean of many is a prediction. A state's shares are as the DFT code divides it among the atoms, and another division would give other shares.", "zero_of_the_shifts": "The blank only adds HfO₂ to HfO₂, which should shift nothing, yet its vacuum step lies 0.26 ± 0.05 V from that of the stack with no layer, for an unknown cause. So the zero of these shifts is unsure by about that much, and those from the blank were mostly more negative than the measured ones.", "threshold_shift_of_all_cells_V": {"mean": -0.002, "standard_error": 0.066, "cells": 128, "mean_from_the_stack_with_no_layer": 0.263}, "r2SCAN": {"vacuum_step_hafnia_less_silica_eV": -1.496, "slab_gap_eV": 3.387, "highest_filled_state_shares": {"O": 0.94, "Si": 0.0, "Hf": 0.03, "Ti": 0.03, "Ta": 0.0}, "lowest_empty_state_shares": {"O": 0.23, "Si": 0.0, "Hf": 0.03, "Ti": 0.69, "Ta": 0.05}, "threshold_shift_V": 0.52, "largest_force_left_eV_per_angstrom": 0.095, "dopants": {"Ta": {"effective_coordination_number": 4.71, "oxygen_bond_angstrom": 1.927, "share_of_its_oxygens_on_Si": 0.0, "share_of_its_oxygens_on_Hf": 0.8}, "Ti": {"effective_coordination_number": 4.23, "oxygen_bond_angstrom": 1.862, "share_of_its_oxygens_on_Si": 0.3, "share_of_its_oxygens_on_Hf": 0.57}}, "Si_O_Si_bridges": 42, "oxygens_on_one_Si": 12, "O_O_bonds": 0}, "structure_from_the_learned_potentials": {"cell_angstrom": [10.5, 10.5, 29.0], "elements": "O O O O O O Si O Si Si Si O O O O O Si Si Si O O O O O O Si Si Si O O O Si O O O O Si O O O O Si O O O O Si Si O O Si Si O O Si O O O O O Si Si Si Si O O O Si O O O Si O O Hf O O Hf O Hf O O O Hf O Hf O O O O Hf O Hf Hf Hf Hf O O O O O O Hf O O O Hf O Hf O O O O Hf O O Hf Hf O O O Hf O O Hf O Hf O O O Hf Hf O O O Hf Hf O O O O Hf O O O O Ti O O O O O O O O Ta O Ti Ti Ti O O O Ta O Ti Ti O O", "tags": "1011100110110100010100100110001000010111100100001000111100111110010101012111221222212211122121112112112221111211222212122112211221112212211122211111111111111111111111111", "positions_angstrom": [[7.683, 2.49, 9.907], [5.072, 6.774, 6.444], [5.505, 3.972, 9.584], [9.239, 6.18, 12.608], [0.084, 8.698, 12.549], [7.881, 7.636, 6.107], [1.552, 8.604, 6.449], [6.13, 8.818, 10.69], [4.572, 5.281, 9.573], [4.148, 9.952, 6.282], [7.11, 10.038, 11.083], [5.562, 6.437, 10.01], [2.979, 3.093, 6.351], [2.14, 2.796, 11.777], [3.766, 5.393, 8.174], [9.77, 1.144, 8.539], [4.413, 2.364, 6.583], [5.401, 6.839, 14.035], [8.202, 1.289, 8.942], [3.409, 5.488, 10.668], [1.189, 4.68, 7.933], [5.832, 3.13, 6.275], [1.759, 0.134, 12.043], [2.469, 7.542, 7.314], [9.342, 5.638, 5.386], [2.154, 6.462, 10.938], [2.858, 1.298, 11.755], [9.357, 4.074, 5.832], [6.7, 7.83, 8.298], [0.802, 9.751, 7.313], [1.259, 6.663, 9.629], [0.252, 5.694, 8.794], [4.373, 0.968, 5.734], [9.897, 6.681, 7.794], [2.63, 5.498, 5.851], [8.113, 7.117, 10.451], [3.447, 0.871, 8.736], [6.247, 0.741, 11.631], [0.635, 9.761, 9.906], [5.772, 3.144, 11.967], [1.493, 5.563, 12.111], [7.42, 2.819, 6.555], [1.883, 1.278, 8.553], [4.122, 4.558, 16.095], [0.444, 3.66, 5.744], [4.423, 2.023, 8.171], [1.805, 4.212, 6.476], [0.62, 0.262, 8.552], [6.849, 7.514, 13.934], [3.784, 10.035, 7.874], [9.432, 7.019, 6.253], [6.34, 7.835, 6.721], [2.244, 8.037, 11.517], [9.813, 5.122, 9.996], [6.657, 7.559, 9.867], [3.192, 4.316, 13.676], [8.34, 2.939, 5.146], [7.462, 1.465, 7.488], [5.0, 2.628, 14.66], [3.601, 0.885, 10.355], [1.878, 4.078, 12.76], [8.747, 5.75, 11.077], [4.541, 4.146, 14.541], [3.541, 6.37, 6.899], [8.438, 3.956, 7.23], [7.827, 10.409, 9.662], [2.795, 9.296, 5.577], [6.642, 3.505, 10.661], [5.598, 9.187, 6.157], [8.167, 9.613, 12.187], [0.24, 7.899, 5.71], [1.042, 9.318, 11.428], [7.85, 2.998, 21.835], [4.003, 4.842, 20.257], [2.442, 6.517, 19.679], [5.026, 0.661, 16.679], [7.849, 9.999, 21.836], [4.011, 1.244, 22.333], [8.526, 9.534, 17.84], [1.346, 6.493, 23.428], [7.894, 1.246, 23.793], [10.378, 6.495, 22.034], [10.377, 2.995, 22.036], [8.333, 2.96, 19.512], [2.641, 4.744, 23.804], [1.346, 2.993, 23.428], [1.398, 8.222, 19.67], [5.91, 9.612, 19.139], [6.844, 1.481, 19.202], [7.893, 4.745, 23.791], [6.601, 2.992, 23.422], [4.282, 7.54, 19.962], [9.263, 4.744, 22.32], [2.755, 3.101, 19.684], [5.8, 5.964, 19.979], [7.852, 10.098, 19.638], [0.2, 1.243, 23.848], [8.49, 9.438, 15.169], [2.927, 9.59, 14.699], [5.454, 1.242, 23.854], [8.972, 4.643, 15.139], [7.113, 7.202, 19.192], [1.347, 9.992, 23.428], [0.199, 4.744, 23.85], [2.6, 6.497, 21.846], [6.608, 4.252, 19.262], [3.77, 0.849, 15.086], [1.585, 4.734, 19.462], [4.991, 0.904, 18.658], [10.376, 9.993, 22.037], [9.625, 7.016, 17.643], [4.29, 2.938, 18.298], [5.124, 9.993, 22.041], [6.6, 6.492, 23.422], [2.641, 1.247, 23.805], [5.453, 8.242, 23.853], [2.778, 7.912, 13.805], [9.264, 1.244, 22.321], [3.47, 9.711, 18.204], [2.598, 2.998, 21.845], [7.851, 6.497, 21.835], [8.961, 6.701, 19.451], [9.166, 8.482, 20.257], [2.641, 8.246, 23.802], [4.013, 8.243, 22.331], [7.635, 1.249, 16.387], [8.687, 8.222, 13.444], [5.453, 4.743, 23.853], [7.893, 8.245, 23.79], [9.099, 4.81, 20.193], [4.88, 8.156, 17.948], [1.66, 9.966, 18.784], [0.199, 8.242, 23.85], [5.124, 2.993, 22.041], [4.197, 7.091, 15.241], [6.6, 9.992, 23.423], [9.264, 8.243, 22.32], [3.756, 1.304, 20.217], [2.835, 6.889, 17.658], [9.129, 1.163, 20.192], [5.125, 6.492, 22.039], [4.011, 4.743, 22.332], [2.598, 9.999, 21.846], [9.65, 3.023, 18.059], [0.685, 9.488, 17.123], [5.636, 5.219, 14.052], [5.526, 4.212, 17.576], [5.233, 6.037, 18.009], [1.676, 6.505, 14.819], [2.242, 1.762, 16.016], [6.838, 3.751, 16.569], [0.581, 3.972, 13.703], [9.821, 7.362, 15.015], [3.871, 1.235, 13.0], [4.409, 7.355, 12.848], [0.77, 2.684, 16.907], [1.425, 4.442, 16.611], [2.674, 5.81, 16.191], [8.209, 2.749, 15.509], [6.763, 10.267, 15.803], [1.525, 1.709, 18.632], [7.602, 2.301, 13.894], [5.82, 0.123, 14.331], [9.608, 8.596, 16.594], [6.12, 8.705, 16.587], [10.142, 5.492, 14.263], [6.001, 1.737, 13.115], [10.049, 2.199, 15.631], [7.576, 4.692, 11.213]]}, "structure_after_r2SCAN": {"cell_angstrom": [10.5, 10.5, 29.0], "elements": "O O O O O O Si O Si Si Si O O O O O Si Si Si O O O O O O Si Si Si O O O Si O O O O Si O O O O Si O O O O Si Si O O Si Si O O Si O O O O O Si Si Si Si O O O Si O O O Si O O Hf O O Hf O Hf O O O Hf O Hf O O O O Hf O Hf Hf Hf Hf O O O O O O Hf O O O Hf O Hf O O O O Hf O O Hf Hf O O O Hf O O Hf O Hf O O O Hf Hf O O O Hf Hf O O O O Hf O O O O Ti O O O O O O O O Ta O Ti Ti Ti O O O Ta O Ti Ti O O", "tags": "1011100110110100010100100110001000010111100100001000111100111110010101012111221222212211122121112112112221111211222212122112211221112212211122211111111111111111111111111", "positions_angstrom": [[7.686, 2.465, 9.919], [5.072, 6.774, 6.444], [5.481, 3.905, 9.601], [9.295, 6.044, 12.521], [0.186, 8.594, 12.49], [7.881, 7.636, 6.107], [1.552, 8.604, 6.449], [6.166, 8.754, 10.701], [4.584, 5.233, 9.557], [4.148, 9.952, 6.282], [7.166, 9.976, 11.04], [5.588, 6.378, 9.978], [2.979, 3.093, 6.351], [2.275, 2.811, 11.727], [3.766, 5.393, 8.174], [9.77, 1.144, 8.539], [4.413, 2.364, 6.583], [5.506, 6.709, 14.042], [8.202, 1.289, 8.942], [3.414, 5.446, 10.636], [1.189, 4.68, 7.933], [5.832, 3.13, 6.275], [1.742, 0.168, 12.004], [2.469, 7.542, 7.314], [9.342, 5.638, 5.386], [2.205, 6.461, 10.926], [2.904, 1.274, 11.729], [9.357, 4.074, 5.832], [6.7, 7.83, 8.298], [0.802, 9.751, 7.313], [1.235, 6.645, 9.673], [0.252, 5.694, 8.794], [4.373, 0.968, 5.734], [9.897, 6.681, 7.794], [2.63, 5.498, 5.851], [8.139, 7.052, 10.415], [3.447, 0.871, 8.736], [6.298, 0.693, 11.545], [0.67, 9.739, 9.885], [5.79, 3.072, 12.009], [1.641, 5.609, 12.195], [7.42, 2.819, 6.555], [1.883, 1.278, 8.553], [4.175, 4.329, 16.091], [0.444, 3.66, 5.744], [4.423, 2.023, 8.171], [1.805, 4.212, 6.476], [0.62, 0.262, 8.552], [6.932, 7.392, 13.789], [3.784, 10.035, 7.874], [9.432, 7.019, 6.253], [6.34, 7.835, 6.721], [2.361, 8.046, 11.462], [9.811, 5.041, 9.947], [6.674, 7.507, 9.854], [3.252, 4.229, 13.745], [8.34, 2.939, 5.146], [7.462, 1.465, 7.488], [5.085, 2.454, 14.634], [3.635, 0.841, 10.338], [1.979, 4.054, 12.745], [8.744, 5.663, 11.019], [4.646, 3.98, 14.542], [3.541, 6.37, 6.899], [8.438, 3.956, 7.23], [7.847, 10.375, 9.613], [2.795, 9.296, 5.577], [6.618, 3.444, 10.682], [5.598, 9.187, 6.157], [8.242, 9.546, 12.126], [0.24, 7.899, 5.71], [1.116, 9.306, 11.398], [7.947, 2.624, 21.63], [4.133, 4.496, 20.048], [2.638, 6.125, 19.498], [5.102, 0.263, 16.53], [7.946, 9.625, 21.631], [4.108, 0.87, 22.127], [8.675, 9.193, 17.688], [1.443, 6.119, 23.222], [7.991, 0.872, 23.587], [10.475, 6.121, 21.828], [10.474, 2.621, 21.83], [8.364, 2.596, 19.34], [2.738, 4.37, 23.598], [1.443, 2.619, 23.223], [1.512, 7.797, 19.525], [6.063, 9.173, 18.898], [6.895, 1.094, 19.109], [7.99, 4.372, 23.586], [6.698, 2.619, 23.217], [4.45, 7.184, 19.712], [9.36, 4.37, 22.115], [2.883, 2.742, 19.493], [6.04, 5.743, 19.783], [7.945, 9.723, 19.462], [0.297, 0.87, 23.643], [8.686, 9.254, 15.036], [2.954, 9.403, 14.552], [5.551, 0.869, 23.648], [9.004, 4.358, 15.089], [7.554, 6.584, 18.913], [1.444, 9.619, 23.223], [0.296, 4.371, 23.644], [2.697, 6.123, 21.641], [6.64, 3.888, 19.184], [3.853, 0.62, 14.972], [1.713, 4.372, 19.244], [5.095, 0.451, 18.505], [10.473, 9.619, 21.832], [10.024, 6.762, 17.469], [4.403, 2.518, 18.134], [5.221, 9.62, 21.835], [6.697, 6.118, 23.216], [2.738, 0.873, 23.6], [5.55, 7.868, 23.648], [2.812, 7.696, 13.74], [9.361, 0.87, 22.115], [3.553, 9.311, 18.05], [2.696, 2.624, 21.64], [7.948, 6.124, 21.63], [9.396, 6.307, 19.264], [9.263, 8.111, 20.078], [2.738, 7.872, 23.597], [4.11, 7.869, 22.126], [7.716, 0.921, 16.333], [8.785, 8.097, 13.322], [5.55, 4.369, 23.648], [7.99, 7.871, 23.585], [9.246, 4.392, 20.001], [4.889, 7.742, 17.482], [1.829, 9.623, 18.806], [0.296, 7.868, 23.645], [5.222, 2.62, 21.835], [4.403, 7.071, 15.308], [6.698, 9.618, 23.217], [9.361, 7.87, 22.115], [3.778, 0.862, 20.008], [2.924, 6.496, 17.492], [9.225, 0.817, 19.997], [5.222, 6.119, 21.834], [4.108, 4.369, 22.127], [2.696, 9.626, 21.641], [9.603, 2.648, 17.794], [0.844, 9.287, 17.096], [5.734, 5.087, 14.131], [5.618, 3.864, 17.522], [5.438, 5.761, 17.83], [1.761, 6.34, 14.819], [2.346, 1.532, 15.894], [6.929, 3.398, 16.528], [0.641, 3.862, 13.604], [9.863, 7.114, 14.88], [3.929, 1.128, 12.948], [4.445, 7.082, 12.86], [0.805, 2.299, 16.775], [1.344, 4.101, 16.486], [2.591, 5.388, 16.105], [8.345, 2.42, 15.496], [6.89, 9.97, 15.615], [1.568, 1.394, 18.486], [7.701, 2.072, 13.858], [5.881, -0.078, 14.177], [9.817, 8.365, 16.481], [6.358, 8.398, 16.392], [10.094, 5.29, 14.204], [6.09, 1.596, 13.089], [10.154, 1.798, 15.432], [7.547, 4.649, 11.194]]}, "run_times": ["melt and quench of 2 cells with the learned potential PET-MAD, 64 runs (169 atoms): 2,321 to 8,262 s each on 4 vCPUs (AMD EPYC, Intel Xeon).", "r²SCAN relaxation, 128 runs (169 atoms): 108 to 1,834 s each on 16 vCPUs (AMD EPYC, Intel Xeon).", "HSE06 single point, 4 runs (169 atoms): 456 to 996 s each on 16 vCPUs (AMD EPYC, Intel Xeon)."]}